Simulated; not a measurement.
{"series": "Crystals of Mg with 2 ligands bound by 1 B and 5 C", "what_changes": "the ligands, or the crystal's form", "about": "These values are gathered from the members' own records, and the series may have further members that aren't given here. A pair of members is compared in the methods that have both. The methods disagree on it if two put it in opposite orders, each by more than any stated margin, and it's otherwise too close to tell if one is within that margin. Signs are counted likewise. A percentage is null where the mean size is within the margin. Agreement between methods doesn't show that they're right.", "quantities": [{"quantity": "the static energy of sublimation, in kJ/mol", "methods_and_checks": ["Plane-wave PAW DFT in VASP 6.6.1, at 520 eV, without spin–orbit coupling. rev-vdW-DF2 relaxed the crystal, with its cell and in its starting symmetry unless a mode at Γ proved clearly unstable, and the free molecule. r²SCAN-D4, r²SCAN+rVV10 and, in all but the dearest crystals, PBE0-D4 are single points on those structures. The compound is taken to stay this crystal and to evaporate whole: melting, other crystal forms, the loss of a ligand and decomposition weren't calculated, so a value doesn't show that it can be sublimed. In a check against measurements, rev-vdW-DF2 met our marks for enthalpies and temperatures, but missed our mark for changes between like compounds. They're mostly halides, carbonyls, cyclopentadienyls and β-diketonates, with no amide or alkoxide. Some vibrations, single points and gases' shapes were redone after its first scores. On 69 measured crystals the enthalpy's mean error was 13% in rev-vdW-DF2, 13% in r²SCAN-D4, 19% in r²SCAN+rVV10 and 11% in PBE0-D4, with biases of +8%, +3%, +17% and +3%. Part of that is the measurements', as two of one compound differ by 13% on average, in the 39 that have several. In rev-vdW-DF2 the change between 92 like pairs was off by 14 kJ/mol (81% of its mean size), with the right sign in 40 of the 53 changes of 10 kJ/mol or more. On 29, the kelvins at which a measured pressure is reached were off by 8%, 12%, 8% and 12%, in that order of methods, and the pressures by a mean 1.0, 1.6, 1.0 and 1.7 powers of ten. For the 16 metal-organics, hypothetical packings included, log10 of the calculated pressure over the measured one averaged +1.2, +1.9, +0.1 and +2.4, and 9 M(acac)3's entropies of sublimation were 12 to 20% too high, which r²SCAN+rVV10's high enthalpies offset. Hypothetical packings were off by 24% in 25 enthalpies and 15% in 6 temperatures, in rev-vdW-DF2. The worst temperature, ZrBr4's, was off by -44%."], "members": [{"member": "Mg(C6H8B)2 (C6H8B is CB1C=C[CH-]C=C1) in P2_1/c, COD 4321660", "note": "Free Mg(C6H8B)2 has 1 mode under 15 cm⁻¹ in size. Unless it's only a group's turning, such a mode swings too far in the harmonic model, and each may overstate the pressure two to four times.", "rev-vdW-DF2": 99.3, "r²SCAN-D4": 86.0, "r²SCAN+rVV10": 99.6, "PBE0-D4": 83.9}, {"member": "Mg(C9H15BN)2 (C9H15BN is CC1=CB(N(C)C)C=C(C)[CH-]1) in P2_1/c, COD 4321661", "note": "Free Mg(C9H15BN)2 has 1 mode under 15 cm⁻¹ in size. Unless it's only a group's turning, such a mode swings too far in the harmonic model, and each may overstate the pressure two to four times.", "rev-vdW-DF2": 131.8, "r²SCAN-D4": 115.8, "r²SCAN+rVV10": 135.4, "PBE0-D4": 107.7}], "agreement": {"margin": 2.0, "all methods": {"on_each_member's_sign": {"agree": 2, "disagree": 0}, "on_each_pair's_order": {"agree": 1, "disagree": 0}}, "r²SCAN-D4 against rev-vdW-DF2": {"on_each_member's_sign": {"agree": 2, "disagree": 0}, "on_each_pair's_order": {"agree": 1, "disagree": 0}, "mean_difference": -14.7, "mean_absolute_difference_as_percent_of_the_mean_size": 12.7, "mean_absolute_difference_in_changes_between_members_as_percent_of_their_mean_size": 8.3}, "r²SCAN+rVV10 against rev-vdW-DF2": {"on_each_member's_sign": {"agree": 2, "disagree": 0}, "on_each_pair's_order": {"agree": 1, "disagree": 0}, "mean_difference": 1.95, "mean_absolute_difference_as_percent_of_the_mean_size": 1.7, "mean_absolute_difference_in_changes_between_members_as_percent_of_their_mean_size": 10.2}, "PBE0-D4 against rev-vdW-DF2": {"on_each_member's_sign": {"agree": 2, "disagree": 0}, "on_each_pair's_order": {"agree": 1, "disagree": 0}, "mean_difference": -19.8, "mean_absolute_difference_as_percent_of_the_mean_size": 17.1, "mean_absolute_difference_in_changes_between_members_as_percent_of_their_mean_size": 26.8}}}, {"quantity": "the temperature at which the crystal's vapour pressure is 133 Pa, in K", "methods_and_checks": ["Plane-wave PAW DFT in VASP 6.6.1, at 520 eV, without spin–orbit coupling. rev-vdW-DF2 relaxed the crystal, with its cell and in its starting symmetry unless a mode at Γ proved clearly unstable, and the free molecule. r²SCAN-D4, r²SCAN+rVV10 and, in all but the dearest crystals, PBE0-D4 are single points on those structures. The compound is taken to stay this crystal and to evaporate whole: melting, other crystal forms, the loss of a ligand and decomposition weren't calculated, so a value doesn't show that it can be sublimed. Every method shares rev-vdW-DF2's harmonic vibrations. The crystal has no thermal expansion or disorder, which overstates the entropy of sublimation and the pressure. The gas is ideal, with one conformer and any mirror image. Above its melting point the real pressure is the liquid's, which is lower. In a check against measurements, rev-vdW-DF2 met our marks for enthalpies and temperatures, but missed our mark for changes between like compounds. They're mostly halides, carbonyls, cyclopentadienyls and β-diketonates, with no amide or alkoxide. Some vibrations, single points and gases' shapes were redone after its first scores. On 69 measured crystals the enthalpy's mean error was 13% in rev-vdW-DF2, 13% in r²SCAN-D4, 19% in r²SCAN+rVV10 and 11% in PBE0-D4, with biases of +8%, +3%, +17% and +3%. Part of that is the measurements', as two of one compound differ by 13% on average, in the 39 that have several. In rev-vdW-DF2 the change between 92 like pairs was off by 14 kJ/mol (81% of its mean size), with the right sign in 40 of the 53 changes of 10 kJ/mol or more. On 29, the kelvins at which a measured pressure is reached were off by 8%, 12%, 8% and 12%, in that order of methods, and the pressures by a mean 1.0, 1.6, 1.0 and 1.7 powers of ten. For the 16 metal-organics, hypothetical packings included, log10 of the calculated pressure over the measured one averaged +1.2, +1.9, +0.1 and +2.4, and 9 M(acac)3's entropies of sublimation were 12 to 20% too high, which r²SCAN+rVV10's high enthalpies offset. Hypothetical packings were off by 24% in 25 enthalpies and 15% in 6 temperatures, in rev-vdW-DF2. The worst temperature, ZrBr4's, was off by -44%."], "members": [{"member": "Mg(C6H8B)2 (C6H8B is CB1C=C[CH-]C=C1) in P2_1/c, COD 4321660", "note": "Free Mg(C6H8B)2 has 1 mode under 15 cm⁻¹ in size. Unless it's only a group's turning, such a mode swings too far in the harmonic model, and each may overstate the pressure two to four times.", "rev-vdW-DF2": 345.0, "r²SCAN-D4": 296.0, "r²SCAN+rVV10": 346.0, "PBE0-D4": 288.0}, {"member": "Mg(C9H15BN)2 (C9H15BN is CC1=CB(N(C)C)C=C(C)[CH-]1) in P2_1/c, COD 4321661", "note": "Free Mg(C9H15BN)2 has 1 mode under 15 cm⁻¹ in size. Unless it's only a group's turning, such a mode swings too far in the harmonic model, and each may overstate the pressure two to four times.", "rev-vdW-DF2": 414.0, "r²SCAN-D4": 361.0, "r²SCAN+rVV10": 426.0, "PBE0-D4": 334.0}], "agreement": {"margin": 5.0, "all methods": {"on_each_member's_sign": {"agree": 2, "disagree": 0}, "on_each_pair's_order": {"agree": 1, "disagree": 0}}, "r²SCAN-D4 against rev-vdW-DF2": {"on_each_member's_sign": {"agree": 2, "disagree": 0}, "on_each_pair's_order": {"agree": 1, "disagree": 0}, "mean_difference": -51.0, "mean_absolute_difference_as_percent_of_the_mean_size": 13.4, "mean_absolute_difference_in_changes_between_members_as_percent_of_their_mean_size": 5.8}, "r²SCAN+rVV10 against rev-vdW-DF2": {"on_each_member's_sign": {"agree": 2, "disagree": 0}, "on_each_pair's_order": {"agree": 1, "disagree": 0}, "mean_difference": 6.5, "mean_absolute_difference_as_percent_of_the_mean_size": 1.7, "mean_absolute_difference_in_changes_between_members_as_percent_of_their_mean_size": 15.9}, "PBE0-D4 against rev-vdW-DF2": {"on_each_member's_sign": {"agree": 2, "disagree": 0}, "on_each_pair's_order": {"agree": 1, "disagree": 0}, "mean_difference": -68.5, "mean_absolute_difference_as_percent_of_the_mean_size": 18.1, "mean_absolute_difference_in_changes_between_members_as_percent_of_their_mean_size": 33.3}}}]}